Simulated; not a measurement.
{"material": "amorphous Al₇₆Mg₂₄ oxide", "family": "amorphous high-κ oxides", "design": {"base": "Al", "second": "Mg", "second_percent": 24, "third": null, "third_percent": 0, "fourth": null, "fourth_percent": 0, "nitrogen": 0}, "nominal_atomic_percent": {"Al": 31.93, "Mg": 10.08, "O": 57.98}, "method": "One cell of this glass, which learned potentials quenched from the melt and DFT then relaxed. One cell's values scatter about the glass's. Springs kept the hot anions from pairing. So fast a quench leaves more disorder than a real glass has, and the composition may really crystallise or unmix. VASP then calculated the cells in r²SCAN+rVV10 at one k-point, without spin. A cell counts as relaxed if no force is over 0.15 eV/Å. A learned potential proposes how the ions follow a strain or a field, and directions in which it slides are pinned. That can leave one cell's modulus a fifth too high. The moduli are Voigt's averages, an upper bound. Neighbours are counted within 1.32 times the cation's usual distance to its three nearest anions, and their means are over the cations. The mean bond length averages each kind of bond's median. The formation energy is from the elements' crystals and molecules, whose runs had their own cutoff and k-meshes, with no correction. The electrons' responses are plain r²SCAN's. The spectrum is of independent electrons on a finer mesh, with the empty bands raised by HSE06's shift. Tauc's line is fitted where α is 30,000 to 200,000 per cm, and no gap is given where it ends well below the cells' lowest transitions. The index is at 633 nm, from ε∞ in a finite field, with that spectrum's dispersion.", "check_against_measurements": {"summary": "Against measurements on dense films and bulk glasses of oxides and oxynitrides, this method's mean error, and its root-mean-square error in a change, were: density 1% low and 5% (45 cases); Young's modulus 18% low and 21% (29 cases); index 1% high and 3% (34 cases); dielectric constant κ 3% low and 37% (76 cases); Tauc gap 13% low and 23% (31 cases, and 1 with no value). Over amorphous materials of all sorts, they were 1% high and 2% for 50 bond lengths, and 1% high and 13% for 53 coordination numbers. No formation energy or thermal conductivity was compared.", "properties": {"density": {"bar": "met", "least_change_taken_as_resolved": "12%"}, "Young's modulus": {"bar": "missed, with an error in a change of 21% (23% among films), against a bar of 11% and 64% for predicting no change", "least_change_taken_as_resolved": "26%"}, "refractive index": {"bar": "missed, with an error in a change of 4.1% among films, against a bar of 3.5% and 19% for predicting no change", "least_change_taken_as_resolved": "7%"}, "dielectric constant κ": {"bar": "missed, with an error in a change of 37% (45% among films), against a bar of 15% and 90% for predicting no change", "least_change_taken_as_resolved": "57%"}, "Tauc gap": {"bar": "missed, with an error in a change of 23%, against a bar of 9% and 39% for predicting no change", "least_change_taken_as_resolved": "26%"}, "mean bond length": {"bar": "missed, with an error in a change of 2.7% among films, against a bar of 2% and 22% for predicting no change", "least_change_taken_as_resolved": "4%"}, "mean coordination number": {"bar": "missed, with an error in a change of 13% (15% among films), against a bar of 10% and 69% for predicting no change", "least_change_taken_as_resolved": "17%"}}}, "atoms_in_the_cell": {"Al": 32, "Mg": 10, "O": 58}, "density_g_per_cm3": 3.158, "mean_coordination": 4.571, "mean_bond_length_angstrom": 1.868, "formation_energy_ev_per_atom": -3.167, "static_dielectric_constant": 12.689, "refractive_index": 1.683, "tauc_gap_ev": 5.221, "electronic_dielectric_constant": 2.787, "hse06_gap_between_levels_at_gamma_ev": 5.062, "failures": ["It gave no elastic constants. They came out unstable, which this method's noise can cause."], "structure_from_the_learned_potential": {"cubic_cell_side_angstrom": 10.234, "positions_angstrom": {"Al": [[9.114, 2.688, 10.089], [5.551, 2.719, 5.436], [5.594, 6.74, 1.736], [10.212, 4.862, 2.316], [1.797, 1.545, 8.778], [7.792, 5.236, 0.529], [7.796, 6.213, 3.238], [7.833, 9.277, 7.37], [7.025, 6.573, 6.358], [2.128, 3.46, 3.651], [4.306, 2.867, 8.356], [9.192, 1.871, 7.298], [8.966, 0.046, 0.279], [7.836, 0.74, 4.893], [7.037, 9.273, 2.621], [2.723, 9.023, 2.702], [2.996, 6.072, 7.85], [3.011, 6.907, 0.754], [5.099, 4.272, 2.889], [0.607, 0.794, 3.753], [5.147, 9.057, 5.245], [1.312, 8.773, 9.177], [1.438, 6.108, 4.904], [0.302, 5.191, 9.558], [1.876, 8.996, 5.98], [4.635, 8.743, 7.847], [6.341, 2.54, 0.593], [8.941, 4.484, 5.213], [2.81, 4.063, 0.799], [7.264, 3.656, 7.901], [2.769, 1.617, 5.853], [4.607, 9.658, 0.687]], "Mg": [[1.712, 1.075, 1.141], [4.747, 0.978, 3.028], [0.079, 8.177, 1.934], [8.228, 7.846, 10.029], [10.199, 7.021, 6.986], [0.95, 3.907, 7.036], [5.435, 5.658, 9.09], [4.458, 6.043, 4.907], [8.051, 2.597, 2.833], [6.267, 0.756, 8.623]], "O": [[6.682, 9.773, 4.328], [6.858, 4.011, 9.803], [4.005, 9.11, 3.888], [1.237, 4.973, 0.856], [5.12, 4.202, 4.679], [1.056, 7.803, 4.98], [2.006, 7.555, 2.019], [2.833, 6.061, 5.996], [2.117, 0.021, 9.53], [3.381, 0.198, 1.714], [1.243, 5.609, 8.107], [9.085, 6.129, 9.818], [5.166, 2.041, 9.677], [4.914, 9.689, 9.244], [3.61, 9.153, 6.456], [6.829, 5.125, 2.182], [9.039, 3.988, 1.134], [7.78, 5.795, 4.946], [9.354, 6.449, 2.456], [1.61, 0.386, 5.223], [0.669, 1.86, 7.44], [5.86, 2.742, 2.257], [8.481, 9.222, 1.645], [0.942, 8.67, 7.458], [4.317, 1.525, 4.956], [3.425, 3.564, 2.428], [3.177, 1.768, 7.574], [7.894, 1.67, 0.845], [2.339, 7.375, 9.447], [0.089, 5.362, 5.844], [6.762, 7.575, 2.828], [10.225, 1.311, 0.028], [9.216, 3.979, 3.603], [5.925, 10.222, 1.704], [1.252, 2.17, 2.859], [4.421, 7.96, 1.123], [3.947, 5.397, 0.46], [4.55, 5.981, 2.954], [5.683, 7.382, 5.588], [4.502, 7.047, 8.086], [7.992, 2.065, 8.578], [6.813, 5.322, 7.544], [8.555, 0.404, 6.476], [3.873, 4.53, 8.223], [6.635, 6.661, 0.205], [1.062, 9.777, 2.643], [6.097, 9.553, 6.987], [8.296, 7.655, 7.009], [5.789, 2.729, 7.219], [9.92, 3.71, 8.881], [7.881, 9.656, 9.106], [8.599, 3.375, 6.533], [1.402, 5.065, 3.485], [9.114, 0.967, 3.767], [7.027, 2.238, 4.662], [2.447, 2.674, 10.022], [10.094, 8.762, 10.167], [2.067, 3.165, 5.382]]}}, "structure_relaxed_by_dft": {"cubic_cell_side_angstrom": 10.227, "positions_angstrom": {"Al": [[9.074, 2.652, 10.105], [5.521, 2.731, 5.438], [5.628, 6.725, 1.726], [10.223, 4.874, 2.336], [1.839, 1.544, 8.768], [7.824, 5.245, 0.497], [7.796, 6.239, 3.223], [7.815, 9.307, 7.361], [6.99, 6.582, 6.36], [2.111, 3.474, 3.671], [4.342, 2.89, 8.33], [9.229, 1.893, 7.319], [8.941, 0.023, 0.255], [7.826, 0.766, 4.913], [7.027, 9.298, 2.611], [2.545, 8.893, 2.936], [3.003, 6.088, 7.891], [3.049, 6.909, 0.698], [5.069, 4.284, 2.916], [0.566, 0.811, 3.745], [5.16, 9.071, 5.263], [1.313, 8.719, 9.068], [1.46, 6.212, 4.908], [0.317, 5.038, 9.617], [1.932, 8.97, 5.934], [4.632, 8.761, 7.88], [6.314, 2.561, 0.622], [8.965, 4.563, 5.22], [2.826, 4.029, 0.822], [7.28, 3.643, 7.89], [2.732, 1.614, 5.872], [4.548, 9.623, 0.736]], "Mg": [[1.672, 1.0, 1.152], [4.617, 0.852, 3.078], [0.061, 8.171, 1.824], [8.212, 7.824, 9.914], [10.024, 6.785, 7.438], [0.979, 3.9, 6.997], [5.46, 5.645, 9.073], [4.425, 6.068, 4.92], [7.992, 2.621, 2.884], [6.243, 0.772, 8.654]], "O": [[6.702, 9.771, 4.342], [6.886, 4.008, 9.785], [4.039, 9.168, 3.893], [1.252, 4.922, 0.907], [5.089, 4.229, 4.707], [1.595, 7.938, 4.535], [1.98, 7.577, 1.876], [2.802, 6.091, 6.053], [2.087, 10.204, 9.433], [3.282, 0.084, 1.758], [1.274, 5.47, 8.182], [9.132, 6.102, 9.648], [5.149, 2.089, 9.682], [4.895, 9.714, 9.279], [3.614, 9.187, 6.49], [6.846, 5.157, 2.154], [9.082, 4.031, 1.089], [7.781, 5.846, 4.939], [9.347, 6.459, 2.401], [1.588, 0.382, 5.211], [0.72, 1.835, 7.422], [5.868, 2.794, 2.284], [8.461, 9.205, 1.605], [0.935, 8.447, 7.322], [4.275, 1.552, 4.962], [3.413, 3.573, 2.462], [3.206, 1.793, 7.572], [7.86, 1.687, 0.863], [2.373, 7.335, 9.35], [0.075, 5.545, 5.862], [6.766, 7.598, 2.818], [10.19, 1.275, 0.057], [9.202, 4.017, 3.609], [5.87, 0.01, 1.733], [1.243, 2.181, 2.871], [4.484, 7.897, 1.038], [3.952, 5.364, 0.454], [4.564, 6.0, 2.959], [5.667, 7.394, 5.582], [4.555, 7.053, 8.083], [7.972, 2.047, 8.554], [6.831, 5.298, 7.517], [8.581, 0.419, 6.479], [3.91, 4.545, 8.215], [6.686, 6.648, 0.175], [0.95, 9.775, 2.627], [6.084, 9.587, 6.986], [8.226, 7.646, 7.114], [5.802, 2.732, 7.212], [9.889, 3.617, 8.869], [7.846, 9.675, 9.094], [8.686, 3.414, 6.526], [1.388, 5.09, 3.539], [9.074, 1.017, 3.761], [7.011, 2.261, 4.699], [2.408, 2.641, 10.057], [10.066, 8.718, 10.043], [2.032, 3.17, 5.398]]}}, "run_times": ["melt and quench on the learned potential PET-MAD-S 1.6 (with VASP's single points, to correct its pressure), 6 runs (100 atoms): 4,317 to 8,632 s each on 4 vCPUs (AMD EPYC).", "r²SCAN+rVV10 relaxation in VASP, 6 runs (100 atoms): 164 to 1,147 s each on 16 vCPUs (AMD EPYC, Intel Xeon).", "r²SCAN response to a field in VASP, 4 runs (100 atoms): 485 to 957 s each on 16 vCPUs (AMD EPYC, Intel Xeon).", "r²SCAN+rVV10 force constants in VASP, 4 runs (100 atoms): 424 to 649 s each on 16 vCPUs (AMD EPYC).", "r²SCAN+rVV10 elastic constants in VASP, with no result: 696 s on 16 vCPUs (Intel Xeon).", "HSE06 levels in VASP, 4 runs (100 atoms): 106 to 135 s each on 16 vCPUs (AMD EPYC).", "r²SCAN optical spectrum in VASP, 4 runs (100 atoms): 302 to 706 s each on 16 vCPUs (AMD EPYC, Intel Xeon).", "r²SCAN+rVV10 elastic constants in VASP, 5 runs (100 atoms): 629 to 870 s each on 16 vCPUs (AMD EPYC, Intel Xeon)."]}